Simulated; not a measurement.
{"formula": "C36H28N2NiO2", "space_group": "P-1", "property": "refractive index and optical absorption", "method": {"name": "r²SCAN+rVV10 by independent particles, moved to HSE06's gap, without excitons, local fields, phonons or spin–orbit coupling", "program": "dft", "known_error": "In our tests on three crystals of molecules or rare-gas atoms the refractive index was 6 to 9% too high, partly because their relaxed cells are denser than the measured ones."}, "notes": ["The onsets rest on HSE06's gap, which is too narrow in such crystals, and leave out excitons, which lower a real edge and so take back much of that error, or reverse it. In our two tests, that gap lay 0.3 and 0.4 eV above the measured edge of absorption.", "Coordinates of k are in the reciprocal axes of the conventional cell."], "caution": "Some of these results are doubtful; see the notes after them.", "structure": {"cell": {"a": 7.202, "b": 9.353, "c": 10.409, "alpha": 102.29, "beta": 95.08, "gamma": 106.05}, "sites": [["N", "2i", 0.1386, 0.9413, 0.8645], ["H", "2i", 0.031, 0.3436, 0.1184], ["H", "2i", 0.0568, 0.6209, 0.5741], ["H", "2i", 0.1226, 0.4487, 0.8651], ["H", "2i", 0.2371, 0.3662, 0.3239], ["H", "2i", 0.2619, 0.6729, 0.4073], ["H", "2i", 0.2565, 0.9647, 0.6968], ["H", "2i", 0.3345, 0.7803, 0.2125], ["H", "2i", 0.3261, 0.231, 0.1456], ["H", "2i", 0.3763, 0.1037, 0.5868], ["H", "2i", 0.3484, 0.4945, 0.1096], ["H", "2i", 0.4483, 0.2236, 0.4038], ["H", "2i", 0.4199, 0.3696, 0.8751], ["H", "2i", 0.4802, 0.0277, 0.1346], ["H", "2i", 0.505, 0.4197, 0.7325], ["Ni", "1a", 0, 0, 0], ["C", "2i", -0.0058, 0.2527, 0.5687], ["C", "2i", 0.0396, 0.3205, 0.4623], ["C", "2i", 0.0685, 0.1065, 0.7274], ["C", "2i", 0.0908, 0.8714, 0.2093], ["C", "2i", 0.1155, 0.1719, 0.6165], ["C", "2i", 0.1227, 0.6791, 0.8727], ["C", "2i", 0.1633, 1.004, 0.7637], ["C", "2i", 0.1708, 0.7346, 0.3692], ["C", "2i", 0.2122, 0.7935, 0.2625], ["C", "2i", 0.2024, 0.3124, 0.4048], ["C", "2i", 0.2102, 0.5634, 0.8643], ["C", "2i", 0.2318, 0.8258, 0.8678], ["C", "2i", 0.2788, 0.1629, 0.5534], ["C", "2i", 0.3216, 0.232, 0.4505], ["C", "2i", 0.4086, 0.5916, 0.8539], ["C", "2i", 0.4308, 0.857, 0.8622], ["C", "2i", 0.4824, 0.2591, 0.1435], ["C", "2i", 0.4986, 0.5348, 0.1621], ["O", "2i", 0.1376, 0.9205, 0.1059]], "relaxed_in": "r²SCAN+rVV10", "starting_structure": "a measured one from the Crystallography Open Database"}, "values": {"refractive_index_at_long_wavelengths": 1.91, "electronic_permittivity": 3.71, "refractive_index_at_589_nm": 2.03, "refractive_index_at_589_nm_by_polarisation": {"at 60° from b": 1.63, "at 27° from a": 2.14, "at 34° from b": 2.3}, "birefringence_at_long_wavelengths": 0.519, "birefringence_at_589_nm": 0.671, "abbe_number": null, "onset_of_direct_absorption_at_1_per_μm_eV": 2.68, "onset_above_band_gap_eV": 0.02, "onset_of_direct_absorption_at_10_per_μm_eV": 3.49, "direct_absorption_at_589_nm_per_μm": 0, "efficiency_of_an_ideal_solar_cell_0.5_μm_thick_by_direct_absorption_percent": 7.3}, "ground_state": {"method": "r²SCAN+rVV10", "program": "dft", "energy_above_hull_meV_per_atom": 166, "magnetic_order": "none"}, "notes_on_the_results": {"notes": ["Every transition is moved up by 0.96 eV, which makes the least direct gap 2.68 eV, as in HSE06. That is also its band gap, to within 0.02 eV.", "The transition across r²SCAN+rVV10's least direct gap, at the zone-boundary point k = (0, 0.5, 0), is weak: its Kane energy 2|p|²/m is 0.17 eV, as a mean over polarisations. The first transition at that point whose mean Kane energy is 1 eV or more lies 1.14 eV higher.", "Some polarisation reaches 1 per μm at 2.68 eV, but from 3.11 to 3.28 eV none does, and only at 3.86 eV do they all. The first polarisation lies at 38° from a and the last at 62° from b, 84° apart. In between, the strongest absorption falls back to 0.00 per μm, at 3.22 eV.", "Up to 10 eV, the mean ε₂, smoothed by 0.1 eV, has 6 peaks, of which the lowest in energy and the most prominent are 0.95 at 2.8 eV, 3.7 at 3.9 eV, 3.6 at 4.5 eV and 4.2 at 6.1 eV.", "The mean index rises by 0.1543 from 656 to 486 nm, for an Abbe number of 6.7, which doesn't count, since the crystal absorbs at or near those wavelengths.", "The mean indices, the absorption, its onsets and the efficiency are from n and k averaged over the three principal polarisations, whose permittivities are the eigenvalues of the complex tensor. The electronic permittivity is the mean of those eigenvalues in the static limit, and so needn't be the mean index squared.", "Sunlight (AM1.5G) offers 4.4 mA/cm² above the band gap of 2.66 eV, of which a film 500 nm thick on a mirror, with no reflection at its front, absorbs 3.4. With only the radiative loss of a perfect absorber with that gap, a film's efficiency would be 7.3%.", "A weaker band lies below the main absorption, and the onset at 1 per μm may be either's.", "If this gap lies between the filled and the empty d levels of Ni, HSE06 may overstate it, since in pyrite it sets such levels over 1 eV farther apart than GW does (Zhang and Jiang, 2021, Front. Chem. 9, 747972). The onsets would then be too high, and the index too low.", "The remaining notes are on the crystal's structure and ground state.", "Its volume ends 7% smaller and its cell's b ends 6% shorter than in the measured structure from which it began. The calculation leaves out thermal and zero-point expansion.", "In our tests on crystals of molecules, so narrow a gap in r²SCAN+rVV10 was typically 40 to 50% narrower than HSE06's."]}, "run_times": {"this_property": ["HSE06 single point with band energies (69 atoms, 16 k-points, bands at 4 k-points): 43 s on 32 vCPUs (Intel Xeon).", "r²SCAN+rVV10 single point with independent-particle optics (69 atoms, 36 k-points, 272 bands, k·p interpolation between the k-points): 40 s on 16 vCPUs (AMD EPYC).", "r²SCAN+rVV10 single point with independent-particle optics (69 atoms, 36 k-points, 1 k-point for the optics, 93 empty bands): 54 s on 16 vCPUs (Intel Xeon).", "Together these used 48 vCPU-minutes."]}}